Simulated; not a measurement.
{"formula": "V4C3S", "space_group": "P6_3/mmc", "property": "magnetic ground state among collinear orders", "method": {"name": "r²SCAN", "program": "dft", "known_error": "On metals of V to Ni other than oxides and halides in our tests, it told rightly whether a magnet has a net moment or is an antiferromagnet in 82 of 96, made strong magnets' net moments 14% too large on average, and gave moments to 13 of 22 that have no magnetic order. Its competing phases and elements may have used any of our builds. Put on one zero, their energies agreed within 0.13 meV per atom in nine of ten, but about one magnetic run in fifty ended in another state."}, "notes": ["The moments are spins alone, and a site's is that within a sphere whose radius is about 0.4 of its atom's shortest bond.", "A label such as V1 counts that element's sites, in the structure's order.", "Plain r²SCAN's moments in the antiferromagnetic metals that we tested were about right where the measured ones are large, but 1 to 2 μB too high where those are about 2 μB or less. Plain r²SCAN also gives moments, small or large, to many metals that have no magnetic order."], "caution": "Some of these results are doubtful; see the notes after them.", "values": {"magnetic_order": "antiferromagnetic", "kind_of_order_is_decided_in_this_method": true, "net_moment_μB_per_formula_unit": 0.0, "site_moments_μB": {"V1": [0.54, -0.54], "V2": [0.23, -0.23]}, "list_of_orders": [{"order": "the ground state's order (spins opposed in 1/3 of the V1–V2 pairs at 2.81 Å, 2/3 of the V1–V1 pairs at 2.99 Å, none at 3.40 Å and 2/3 at 4.53 Å)", "energy_meV_per_magnetic_atom": -16.2}, {"order": "spins opposed in 1/3 of the V1–V2 pairs at 2.81 Å, 2/3 of the V1–V1 pairs at 2.99 Å, all at 3.40 Å and 1/3 at 4.53 Å", "energy_meV_per_magnetic_atom": -5.3}, {"order": "spins opposed in 2/3 of the V1–V1 pairs at 2.99 Å, all at 3.40 Å and 1/3 at 4.53 Å (0.4 μB on only half of the V)", "energy_meV_per_magnetic_atom": -3.5}, {"order": "no moments", "energy_meV_per_magnetic_atom": 0}]}, "structure": {"cell": {"a": 2.996, "c": 20.655}, "sites": [["V", "4e", 0, 0, 0.1667], ["V", "4f", "1/3", "2/3", 0.0591], ["C", "2a", 0, 0, 0], ["C", "4f", "1/3", "2/3", 0.6156], ["S", "2c", "1/3", "2/3", 0.25]], "relaxed_in": "r²SCAN", "starting_structure": "a calculated one from the Open Quantum Materials Database"}, "ground_state": {"method": "r²SCAN", "program": "dft", "energy_above_hull_meV_per_atom": 114}, "notes_on_the_results": {"notes": ["By their coarse meshes of k-points, the list's energies can be several meV off.", "Spins are opposed in 2/3 of the V1–V1 pairs at 3.00 Å and in none at 3.44 Å.", "This is the lowest state found from ten collinear starts. The list's distances and energies, per magnetic atom, are from rougher runs with fewer k-points, on the structure relaxed from parallel spins. With the two compared states relaxed and with the full k-points, this state lies 17.8 meV per magnetic atom below the state without moments. The atoms that count as magnetic here are half of the V."]}}